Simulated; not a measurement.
{"series": "Guests put into the same voids of amorphous Ti₃₅Al₁₅N₅₀, in which only the guest changes", "guest": "V", "host": "amorphous Ti₃₅Al₁₅N₅₀", "what": "One extra V atom, put in turn into each cell's roomiest void and the roomiest that lies 4.5 Å or more from that, and the lowest way that was found out of the place in which it comes to rest. That can be the site of a host atom, which it has pushed away. These are single hops, often uphill or with neighbours moving too, and not a path across the film.", "method": "Plane-wave PAW DFT in our DFT code, in neutral cells at the host's own lattice, with a Gaussian smearing of 0.1 eV and no vibrational terms. r²SCAN relaxed the atoms to about 0.025 eV/Å, and ran climbing-image elastic bands to 0.06, at the one k-point (¼, ¼, ¼) and without the program's default test that a top has only one unstable direction. Its energies are single points with a search for lower electronic states, on a shifted 2×2×2 mesh, with a smooth cutoff centred on 510 eV, and are extrapolated to no smearing. PBEsol and RPBE have the same structures, scaled to the host's volume in that functional, with no relaxation or search of their own, so a very low barrier can come out negative. They start from r²SCAN's state, or for a foreign guest from V to Ni afresh, with a moment on it.", "search": "The learned potential PET-MAD-S 1.6 let the guest fall, up to six times, to any lower state that it found within 2 Å or behind a barrier under 0.3 eV. It then pulled it in up to 16 directions until it rested in a well 2 Å or more away, and relaxed up to six of those paths. r²SCAN ran up to four of the lowest. From r²SCAN's start, another learned potential then made bands to up to 32 points around the guest, and r²SCAN ran up to three of the lowest. Where r²SCAN met a lower start, both searches proposed again from there, for up to six rounds in all. r²SCAN's lowest band from the last start that moves the guest 1.8 Å or more is given, with any that ends in a well preferred. In 2 of the voids a like guest's result pointed to a much lower path or site, so its path, or its whole structure with this guest in its place, was tried too, with more rounds from any lower start. ", "definitions": "The solution energy is the cell's with the guest, less the host's and that of an atom of the guest's element. Where the host relaxed to a lower state once the guest was taken out, that state is the reference (host_settled_by_eV). The barrier is the path's top over its start, and the top over the element is the sum of those two. Any settling of the glass along the path counts in its top and end. An element's reference is its crystal, relaxed in each functional: body-centred cubic V. A rate is (kT/h) exp(−barrier/kT), with that prefactor assumed, for a guest that is already at the start. It ignores the hop back, and so is no rate of diffusion. Neighbours lie within 0.45 Å of the sum of the two covalent radii. Charges and volumes are Bader's, and are null where the program warned of unstable basins at or beside the guest, and for Be, whose charges proved erratic. Moments are Hirshfeld's, and in a host that is otherwise no magnet a small one on the cell alone may be an artefact. atoms_near lists those within 3.6 Å of the guest, by their x, y and z from it in Å. band is at the one k-point, and gives each image's distance of the guest from its start in Å, and its energy in eV. Of the other bands, an unfinished one was usually stopped as too high, so its top is no saddle, and one to no well ends under 0.05 eV below its top. band's_warnings are the program's own codes. estimated_change_at_a_relaxed_volume_eV comes from the pressures and the bulk modulus, and isn't included in any value.", "lab_check": "This missed its check. It rests on three loose measurements of Cu's activation energy, with a mark of 25% on average. The last probably includes the energy of solution, and our mean top over the element is 58% under it. We found no value that we could use for amorphous Ta–N, Ta–Si–N, Ti–Si–N, W–N or a carbide. In 32 scored cases in metallic glasses the same barrier was on average 53% off, and too low in all. So these single hops' barriers and rates shouldn't be taken for those of long-range diffusion. No solution energy was checked.", "known_errors": "Sites differ, so in nitrides and carbides a case's mean solution energy has a standard error of about 0.24 eV (34% of its typical size), and its mean barrier one of 0.23 eV (18%). In other hosts those are 0.16 eV (26%) and 0.18 eV (16%). A missed path leaves a barrier too high, and a missed site leaves a solution energy too high and usually its barrier too low. A settling of the glass that no run exposed counts as binding, and leaves a solution energy too low. The later rounds of the search lowered the first round's top by over 0.1 eV in 161 of 791 voids. In 5% of hops the motion across the top is chiefly the host's, so the barrier of the guest's own step may differ. In 15 cases, a search twice as hard from another seed moved 90 solution energies by a mean of 0.24 eV (31% of their mean size): 22 down and 14 up by over 0.1 eV, and at worst by 2.0. It moved 88 barriers by a mean of 0.29 eV (22% of their mean size): 22 down and 24 up by over 0.1 eV, and at worst by 2.5. It moved those 15 cases' mean barriers by a mean of 0.16 eV (12% of their mean size). Going from the one k-point to the mesh moved 1309 barriers of voids and vacancies by a mean of 0.05 eV (5% of their mean size), and a 3×3×3 mesh then moved 16 voids' barriers by a mean of 0.02 eV (1% of their mean size). VASP's r²SCAN, on the same structures, differed from 23 barriers by a mean of 0.005 eV (0.5% of their mean size). The test of a top's order left 13 voids' barriers unchanged, 12 of them in metallic glasses. Three more, in trial cells of nitrides, gave no comparison, as the repeat found a lower start. No larger cell was tried.", "the_host": {"cells": "3 periodic cells with no surface, chosen from four or five for a low energy and no strong Bragg peak, though so small a cell can be partly ordered or demixed. Learned potentials quenched them from the melt (NEP89, under 1 GPa, at about 400 K/ps; PET-MAD-S 1.6 at about 200 K/ps), with springs to keep hot anions from pairing. The learned PET-MAD-S 1.6 annealed each briefly and kept whichever of 430 or more local disturbances, swaps of unlike atoms among them, lowered it, and r²SCAN relaxed it to about zero stress. Such a glass can still settle further, and a deposited film can be more porous, less pure or crystalline.", "atoms_in_a_cell": {"Al": 18, "N": 60, "Ti": 42}, "in_r²SCAN_without_spin": {"density_g_cm3": 4.16, "one_cell's_rough_bulk_modulus_GPa": 170, "states_at_the_Fermi_level_per_eV_and_atom": 0.29, "mean_Bader_charges_e": {"Al": 2.34, "N": -1.94, "Ti": 1.77}}}, "over_the_voids": {"solution_energy_eV": {"count": 6, "mean": {"r²SCAN": -0.01, "PBEsol": -0.42, "RPBE": 0.28}, "r²SCAN's_range": [-1.13, 1.12], "methods'_agreement_beyond_0.05_eV": {"on_each_member's_sign": {"agree": 3, "disagree": 1, "too_close_to_tell": 2}, "on_each_pair's_order": {"agree": 12, "disagree": 1, "too_close_to_tell": 2}}}, "barrier_eV": {"count": 6, "mean": {"r²SCAN": 1.9, "PBEsol": 2.11, "RPBE": 1.8}, "r²SCAN's_range": [1.08, 2.93], "r²SCAN's_standard_error": 0.3, "methods'_agreement_beyond_0.05_eV": {"on_each_member's_sign": {"agree": 6, "disagree": 0}, "on_each_pair's_order": {"agree": 13, "disagree": 2}}}, "top_over_the_element_eV": {"count": 6, "mean": {"r²SCAN": 1.89, "PBEsol": 1.68, "RPBE": 2.08}, "r²SCAN's_range": [0.94, 3.2], "r²SCAN's_standard_error": 0.32, "methods'_agreement_beyond_0.05_eV": {"on_each_member's_sign": {"agree": 6, "disagree": 0}, "on_each_pair's_order": {"agree": 14, "disagree": 0, "too_close_to_tell": 1}}}}, "voids": [{"cell": 1, "doubts": ["Some of these results are doubtful; see the notes after them."], "solution_energy_eV": {"PBEsol": -0.57, "RPBE": 0.57}, "barrier_eV": {"PBEsol": 1.84, "RPBE": 1.33}, "top_over_the_element_eV": {"PBEsol": 1.27, "RPBE": 1.91}, "end_over_start_eV": {"PBEsol": 1.81, "RPBE": 1.25}, "log10_of_the_hop's_rate_per_s": {"100 °C": {"r²SCAN": -7.1, "PBEsol": -12.0, "RPBE": -5.1, "spread": 6.9}, "400 °C": {"r²SCAN": 2.1, "PBEsol": -0.6, "RPBE": 3.2, "spread": 3.8}}, "in_r²SCAN": {"start's_distance_from_the_void_Å": 0.7, "at_the_start": {"neighbours": {"Al": {"count": 1, "shortest_Å": 3.08, "mean_Å": 3.08}, "N": {"count": 4, "shortest_Å": 2.08, "mean_Å": 2.11}, "Ti": {"count": 6, "shortest_Å": 2.64, "mean_Å": 2.84}}, "charge_e": 1.32, "volume_Å³": 10.9, "moment_μB": 1.6, "cell's_moment_μB": 0.8, "moment's_size_in_each_method_μB": {"r²SCAN": 1.6, "PBEsol": 0.8, "RPBE": 1.2}}, "host_atoms_displaced_over_1_Å_at_the_start": {"Al": 1, "N": 1, "Ti": 2}, "rise_in_the_cell's_pressure_on_insertion_GPa": -0.89, "estimated_change_at_a_relaxed_volume_eV": {"solution_energy": 0.0, "barrier": -0.03}, "at_the_top": {"neighbours": {"Al": {"count": 4, "shortest_Å": 2.64, "mean_Å": 2.89}, "N": {"count": 4, "shortest_Å": 1.97, "mean_Å": 2.16}, "Ti": {"count": 4, "shortest_Å": 2.56, "mean_Å": 2.84}}, "charge_e": 1.13, "volume_Å³": 11.3, "moment_μB": 1.9, "cell's_moment_μB": 0.7, "moment's_size_in_each_method_μB": {"r²SCAN": 1.9, "PBEsol": 1.3, "RPBE": 1.6}}, "moving_most_across_the_top": "the guest", "at_the_end": {"neighbours": {"Al": {"count": 4, "shortest_Å": 2.57, "mean_Å": 2.84}, "N": {"count": 3, "shortest_Å": 1.94, "mean_Å": 1.97}, "Ti": {"count": 3, "shortest_Å": 2.58, "mean_Å": 2.66}}, "charge_e": 0.98, "volume_Å³": 12.6, "moment_μB": 1.9, "cell's_moment_μB": 0.8, "moment's_size_in_each_method_μB": {"r²SCAN": 1.9, "PBEsol": 1.4, "RPBE": 1.6}}, "jump_Å": 2.05, "neighbours_left_behind": 7, "other_atoms_that_moved_over_1_Å": ["Al 1.2"], "band": [[0.0, 0.0], [0.4, 0.55], [1.0, 0.88], [1.3, 0.92], [1.4, 1.1], [1.9, 1.45], [2.0, 1.3]], "band's_warnings": ["neb_electronic_states"], "other_bands'_tops_eV": ["1.67", "2.12 (unfinished)"], "moved_with_spin": true, "rise_in_the_cell's_pressure_from_start_to_top_GPa": 1.57}, "notes_on_the_results": {"doubts": ["The guest was still finding lower places when its search ended, so fewer ways out of the last were tried."]}}, {"cell": 1, "doubts": ["Some of these results are doubtful; see the notes after them."], "solution_energy_eV": {"r²SCAN": -0.3, "PBEsol": -0.39, "RPBE": -0.01}, "barrier_eV": {"r²SCAN": 1.24, "PBEsol": 1.46, "RPBE": 1.46}, "top_over_the_element_eV": {"r²SCAN": 0.94, "PBEsol": 1.07, "RPBE": 1.45}, "end_over_start_eV": {"r²SCAN": 1.17, "PBEsol": 1.34}, "log10_of_the_hop's_rate_per_s": {"100 °C": {"r²SCAN": -3.9, "PBEsol": -6.9, "RPBE": -6.8, "spread": 3.0}, "400 °C": {"r²SCAN": 3.8, "PBEsol": 2.2, "RPBE": 2.2, "spread": 1.6}}, "in_r²SCAN": {"start's_distance_from_the_void_Å": 1.3, "at_the_start": {"neighbours": {"Al": {"count": 2, "shortest_Å": 2.52, "mean_Å": 2.85}, "N": {"count": 5, "shortest_Å": 2.08, "mean_Å": 2.2}, "Ti": {"count": 6, "shortest_Å": 2.59, "mean_Å": 3.01}}, "charge_e": 1.13, "volume_Å³": 12.0, "moment_μB": 1.8, "cell's_moment_μB": 2.0, "moment's_size_in_each_method_μB": {"r²SCAN": 1.8, "PBEsol": 0.3, "RPBE": 1.2}, "atoms_near": "N 1.98 -0.66 0.10; N 0.83 1.50 1.20; N -2.01 -0.62 -0.52; N -0.15 -1.27 1.89; N -0.96 1.71 -1.34; Al -1.92 -0.73 1.47; Ti 2.16 1.01 -1.00; Ti 1.41 -2.40 -0.81; Ti -1.12 -1.90 -1.94; Ti 0.30 0.47 2.90; Al -2.71 0.99 -1.31; Ti 1.90 -1.72 1.87; N -1.93 0.51 2.76; Al -0.12 1.65 -2.99; Ti -0.65 -3.23 1.16"}, "host_atoms_displaced_over_1_Å_at_the_start": {}, "rise_in_the_cell's_pressure_on_insertion_GPa": 0.65, "estimated_change_at_a_relaxed_volume_eV": {"solution_energy": -0.03, "barrier": 0.02}, "at_the_top": {"neighbours": {"Al": {"count": 5, "shortest_Å": 2.44, "mean_Å": 2.66}, "N": {"count": 6, "shortest_Å": 2.08, "mean_Å": 2.19}, "Ti": {"count": 3, "shortest_Å": 2.96, "mean_Å": 2.98}}, "charge_e": 1.38, "volume_Å³": 9.2, "moment_μB": 2.1, "cell's_moment_μB": 0.4, "moment's_size_in_each_method_μB": {"r²SCAN": 2.1, "PBEsol": 1.7, "RPBE": 1.9}}, "moving_most_across_the_top": "Ti, 5.9 Å from the guest", "at_the_end": {"neighbours": {"Al": {"count": 5, "shortest_Å": 2.44, "mean_Å": 2.66}, "N": {"count": 6, "shortest_Å": 2.07, "mean_Å": 2.18}, "Ti": {"count": 3, "shortest_Å": 2.93, "mean_Å": 2.97}}, "charge_e": 1.4, "volume_Å³": 9.0, "moment_μB": 2.0, "cell's_moment_μB": 0.6, "moment's_size_in_each_method_μB": {"r²SCAN": 2.0, "PBEsol": 1.7, "RPBE": 1.9}}, "jump_Å": 2.02, "neighbours_left_behind": 6, "other_atoms_that_moved_over_1_Å": [], "band": [[0.0, 0.0], [0.4, 0.23], [0.8, 0.46], [1.1, 0.81], [1.5, 1.07], [1.8, 1.05], [2.0, 1.14], [2.0, 1.19], [2.0, 1.31], [2.0, 1.28], [2.0, 1.23]], "band's_warnings": ["neb_electronic_states"], "other_bands'_tops_eV": ["1.72 (unfinished)", "1.72 (unfinished)", "2.29 (unfinished)"], "moved_with_spin": true, "rise_in_the_cell's_pressure_from_start_to_top_GPa": -0.54}, "notes_on_the_results": {"doubts": ["The motion across the top is chiefly that of other atoms, so the barrier of the hopping atom's own step may differ."]}}, {"cell": 2, "solution_energy_eV": {"r²SCAN": 1.12, "PBEsol": 0.98, "RPBE": 1.5}, "barrier_eV": {"r²SCAN": 1.08, "PBEsol": 0.89, "RPBE": 0.82}, "top_over_the_element_eV": {"r²SCAN": 2.2, "PBEsol": 1.87, "RPBE": 2.32}, "end_over_start_eV": {"r²SCAN": 0.49, "PBEsol": 0.39, "RPBE": 0.2}, "log10_of_the_hop's_rate_per_s": {"100 °C": {"r²SCAN": -1.7, "PBEsol": 0.9, "RPBE": 1.8, "spread": 3.5}, "400 °C": {"r²SCAN": 5.0, "PBEsol": 6.5, "RPBE": 7.0, "spread": 2.0}}, "in_r²SCAN": {"start's_distance_from_the_void_Å": 0.7, "at_the_start": {"neighbours": {"Al": {"count": 3, "shortest_Å": 2.56, "mean_Å": 2.79}, "N": {"count": 6, "shortest_Å": 2.15, "mean_Å": 2.25}, "Ti": {"count": 6, "shortest_Å": 2.59, "mean_Å": 2.96}}, "charge_e": 1.32, "volume_Å³": 9.6, "moment_μB": 1.9, "cell's_moment_μB": 0.2, "moment's_size_in_each_method_μB": {"r²SCAN": 1.9, "PBEsol": 1.2, "RPBE": 1.6}, "atoms_near": "N -0.61 1.81 -0.99; N -0.07 -1.23 -1.80; N 0.42 -2.00 0.88; N -2.08 -0.72 0.33; N 2.08 0.45 -0.76; N -0.70 1.47 1.78; Al -2.28 1.04 -0.54; Ti 1.77 -1.58 -1.03; Ti -1.13 -2.30 -0.35; Al 0.08 2.66 0.58; Ti 2.66 0.05 1.10; Ti 1.11 1.51 -2.20; Al 0.02 -1.50 2.68; N 1.44 -0.30 2.73; Ti -2.45 0.58 2.13; N 1.97 2.33 1.28; Ti 1.02 1.67 2.91; N -2.80 0.24 -2.15"}, "host_atoms_displaced_over_1_Å_at_the_start": {}, "rise_in_the_cell's_pressure_on_insertion_GPa": 0.48, "estimated_change_at_a_relaxed_volume_eV": {"solution_energy": -0.01, "barrier": -0.03}, "at_the_top": {"neighbours": {"Al": {"count": 3, "shortest_Å": 2.32, "mean_Å": 2.81}, "N": {"count": 5, "shortest_Å": 2.03, "mean_Å": 2.13}, "Ti": {"count": 6, "shortest_Å": 2.57, "mean_Å": 3.01}}, "charge_e": 1.26, "volume_Å³": 10.3, "moment_μB": 1.8, "cell's_moment_μB": 1.4, "moment's_size_in_each_method_μB": {"r²SCAN": 1.8, "PBEsol": 0.7, "RPBE": 1.3}}, "moving_most_across_the_top": "Al, 2.3 Å from the guest", "at_the_end": {"neighbours": {"Al": {"count": 1, "shortest_Å": 2.74, "mean_Å": 2.74}, "N": {"count": 5, "shortest_Å": 2.01, "mean_Å": 2.08}, "Ti": {"count": 5, "shortest_Å": 2.59, "mean_Å": 2.97}}, "charge_e": 1.59, "volume_Å³": 9.7, "moment_μB": 1.4, "cell's_moment_μB": 1.7, "moment's_size_in_each_method_μB": {"r²SCAN": 1.4, "PBEsol": 0.8, "RPBE": 1.1}}, "jump_Å": 2.15, "neighbours_left_behind": 7, "other_atoms_that_moved_over_1_Å": ["Al 2.1"], "band": [[0.0, 0.0], [0.3, 0.33], [1.0, 0.07], [1.2, 0.31], [1.7, 1.05], [1.9, 0.82], [2.0, 0.59], [2.1, 0.53], [2.1, 0.44]], "other_bands'_tops_eV": ["1.37 (unfinished)", "1.39 (unfinished)", "1.41 (unfinished)", "1.80 (unfinished)", "1.83 (unfinished)"], "moved_with_spin": true, "rise_in_the_cell's_pressure_from_start_to_top_GPa": 0.66}}, {"cell": 2, "solution_energy_eV": {"r²SCAN": 0.27, "PBEsol": -0.01, "RPBE": 0.64}, "barrier_eV": {"r²SCAN": 2.93, "PBEsol": 3.25, "RPBE": 2.6}, "top_over_the_element_eV": {"r²SCAN": 3.2, "PBEsol": 3.23, "RPBE": 3.24}, "end_over_start_eV": {"r²SCAN": 1.1, "PBEsol": 0.88, "RPBE": 0.7}, "log10_of_the_hop's_rate_per_s": {"100 °C": {"r²SCAN": -26.7, "PBEsol": -30.9, "RPBE": -22.3, "spread": 8.6}, "400 °C": {"r²SCAN": -8.8, "PBEsol": -11.1, "RPBE": -6.3, "spread": 4.8}}, "in_r²SCAN": {"start's_distance_from_the_void_Å": 3.1, "at_the_start": {"neighbours": {"Al": {"count": 3, "shortest_Å": 2.81, "mean_Å": 2.88}, "N": {"count": 6, "shortest_Å": 2.06, "mean_Å": 2.2}, "Ti": {"count": 6, "shortest_Å": 2.81, "mean_Å": 2.88}}, "charge_e": 1.5, "volume_Å³": 9.0, "moment_μB": 1.8, "cell's_moment_μB": 0.7, "moment's_size_in_each_method_μB": {"r²SCAN": 1.8, "PBEsol": 1.2, "RPBE": 1.5}, "atoms_near": "N -0.76 1.75 0.78; N 0.66 -1.99 -0.14; N 1.86 0.37 0.92; N -1.78 -0.40 -1.16; N 0.75 1.00 -1.94; N -1.22 -0.80 2.01; Al -1.02 0.66 -2.53; Ti 2.52 -1.18 -0.37; Ti 1.01 2.09 1.66; Al -2.67 -0.85 0.65; Ti -0.26 2.68 -1.01; Ti -1.00 -2.23 -1.52; Ti 2.30 1.55 -0.84; Al -1.33 1.00 2.43; Ti -0.57 -2.61 1.29; Al 2.43 -1.10 2.16; N 1.54 3.19 0.13; N -2.28 -2.72 0.10"}, "host_atoms_displaced_over_1_Å_at_the_start": {"N": 6, "Ti": 1}, "rise_in_the_cell's_pressure_on_insertion_GPa": -0.45, "estimated_change_at_a_relaxed_volume_eV": {"solution_energy": 0.0, "barrier": -0.06}, "at_the_top": {"neighbours": {"Al": {"count": 4, "shortest_Å": 2.39, "mean_Å": 2.63}, "N": {"count": 3, "shortest_Å": 1.87, "mean_Å": 2.13}, "Ti": {"count": 6, "shortest_Å": 2.87, "mean_Å": 3.22}}, "charge_e": null, "moment_μB": 2.0, "cell's_moment_μB": 1.3, "moment's_size_in_each_method_μB": {"r²SCAN": 2.0, "PBEsol": 1.5, "RPBE": 1.8}}, "moving_most_across_the_top": "the guest", "at_the_end": {"neighbours": {"Al": {"count": 4, "shortest_Å": 2.51, "mean_Å": 2.74}, "N": {"count": 4, "shortest_Å": 1.9, "mean_Å": 2.02}, "Ti": {"count": 4, "shortest_Å": 2.52, "mean_Å": 2.68}}, "charge_e": null, "moment_μB": 0.9, "cell's_moment_μB": 0.2, "moment's_size_in_each_method_μB": {"r²SCAN": 0.9, "PBEsol": 0.0, "RPBE": 0.5}}, "jump_Å": 2.71, "neighbours_left_behind": 9, "other_atoms_that_moved_over_1_Å": [], "band": [[0.0, 0.0], [0.1, 0.1], [0.3, 0.45], [0.7, 1.51], [1.1, 2.16], [1.4, 2.61], [1.7, 2.9], [2.0, 2.45], [2.3, 1.83], [2.6, 1.21], [2.7, 1.08]], "band's_warnings": ["neb_electronic_states"], "other_bands'_tops_eV": ["2.91", "2.37 (to no well)", "3.10 (unfinished)", "3.61 (unfinished)"], "proposed_paths_that_gave_no_band": 2, "moved_with_spin": true, "rise_in_the_cell's_pressure_from_start_to_top_GPa": 1.99}}, {"cell": 3, "solution_energy_eV": {"r²SCAN": -0.34, "PBEsol": -0.89}, "barrier_eV": {"r²SCAN": 2.27, "PBEsol": 2.42, "RPBE": 2.32}, "top_over_the_element_eV": {"r²SCAN": 1.93, "PBEsol": 1.53, "RPBE": 2.01}, "end_over_start_eV": {"r²SCAN": 1.85, "PBEsol": 1.86, "RPBE": 1.9}, "log10_of_the_hop's_rate_per_s": {"100 °C": {"r²SCAN": -17.7, "PBEsol": -19.8, "RPBE": -18.5, "spread": 2.1}, "400 °C": {"r²SCAN": -3.8, "PBEsol": -5.0, "RPBE": -4.2, "spread": 1.2}}, "in_r²SCAN": {"start's_distance_from_the_void_Å": 2.2, "at_the_start": {"neighbours": {"N": {"count": 3, "shortest_Å": 1.9, "mean_Å": 2.03}, "Ti": {"count": 8, "shortest_Å": 2.51, "mean_Å": 2.92}}, "charge_e": 0.87, "volume_Å³": 13.3, "moment_μB": 0.0, "cell's_moment_μB": 1.1}, "host_atoms_displaced_over_1_Å_at_the_start": {"N": 1, "Ti": 1}, "rise_in_the_cell's_pressure_on_insertion_GPa": 0.38, "estimated_change_at_a_relaxed_volume_eV": {"solution_energy": 0.0, "barrier": -0.01}, "at_the_top": {"neighbours": {"Al": {"count": 3, "shortest_Å": 2.62, "mean_Å": 2.83}, "N": {"count": 4, "shortest_Å": 2.08, "mean_Å": 2.22}, "Ti": {"count": 7, "shortest_Å": 2.62, "mean_Å": 3.0}}, "charge_e": 0.99, "volume_Å³": 12.4, "moment_μB": 2.1, "cell's_moment_μB": 0.7, "moment's_size_in_each_method_μB": {"r²SCAN": 2.1, "PBEsol": 1.3, "RPBE": 1.7}, "atoms_near": "N 0.18 1.84 0.95; N 1.00 -0.57 1.84; N -0.31 -0.42 -2.22; N -1.45 -1.80 0.36; Ti 2.09 1.14 1.09; Al -1.80 -1.22 -1.47; Ti 2.20 -1.61 0.31; Ti -1.81 1.94 0.71; Al -0.13 -2.15 1.74; Ti -1.43 1.36 -1.95; N -2.75 0.27 -0.72; N -1.93 0.44 2.13; Ti -0.05 0.94 2.91; Al -2.87 -0.64 0.94; N 3.12 0.24 -0.31; N 1.01 -3.25 0.79; Ti 0.89 3.41 -0.35; Ti 1.10 -1.56 -2.99; N 2.32 -2.22 -1.55; N -1.07 3.25 -1.01"}, "moving_most_across_the_top": "the guest", "at_the_end": {"neighbours": {"Al": {"count": 3, "shortest_Å": 2.6, "mean_Å": 2.63}, "N": {"count": 5, "shortest_Å": 2.09, "mean_Å": 2.17}, "Ti": {"count": 5, "shortest_Å": 2.44, "mean_Å": 2.77}}, "charge_e": 1.13, "volume_Å³": 10.8, "moment_μB": 1.3, "cell's_moment_μB": 0.8, "moment's_size_in_each_method_μB": {"r²SCAN": 1.3, "PBEsol": 0.7, "RPBE": 0.9}}, "jump_Å": 2.9, "neighbours_left_behind": 8, "other_atoms_that_moved_over_1_Å": [], "band": [[0.0, 0.0], [0.0, 0.14], [0.1, 0.48], [0.6, 1.34], [1.2, 1.99], [1.8, 2.18], [2.4, 2.25], [2.9, 1.89]], "band's_warnings": ["neb_electronic_states"], "other_bands'_tops_eV": ["2.25", "2.25", "2.56 (unfinished)", "3.06 (unfinished)", "3.13 (unfinished)", "3.18 (unfinished)"], "moved_with_spin": true, "rise_in_the_cell's_pressure_from_start_to_top_GPa": 0.31}}, {"cell": 3, "solution_energy_eV": {"r²SCAN": -1.13, "PBEsol": -1.66, "RPBE": -0.71}, "barrier_eV": {"r²SCAN": 2.42, "PBEsol": 2.78, "RPBE": 2.26}, "top_over_the_element_eV": {"r²SCAN": 1.29, "PBEsol": 1.12, "RPBE": 1.55}, "end_over_start_eV": {"r²SCAN": 2.16, "PBEsol": 2.57, "RPBE": 2.08}, "log10_of_the_hop's_rate_per_s": {"100 °C": {"r²SCAN": -19.8, "PBEsol": -24.7, "RPBE": -17.6, "spread": 7.1}, "400 °C": {"r²SCAN": -5.0, "PBEsol": -7.7, "RPBE": -3.8, "spread": 3.9}}, "in_r²SCAN": {"start's_distance_from_the_void_Å": 2.4, "at_the_start": {"neighbours": {"Al": {"count": 1, "shortest_Å": 2.93, "mean_Å": 2.93}, "N": {"count": 6, "shortest_Å": 1.84, "mean_Å": 2.1}, "Ti": {"count": 7, "shortest_Å": 2.56, "mean_Å": 3.02}}, "charge_e": 1.72, "volume_Å³": 8.0, "moment_μB": 0.5, "cell's_moment_μB": 0.4, "moment's_size_in_each_method_μB": {"r²SCAN": 0.5, "PBEsol": 0.0, "RPBE": 0.0}}, "host_atoms_displaced_over_1_Å_at_the_start": {"Ti": 2}, "rise_in_the_cell's_pressure_on_insertion_GPa": -1.13, "estimated_change_at_a_relaxed_volume_eV": {"solution_energy": -0.03, "barrier": 0.02}, "at_the_top": {"neighbours": {"Al": {"count": 1, "shortest_Å": 2.66, "mean_Å": 2.66}, "N": {"count": 4, "shortest_Å": 1.98, "mean_Å": 2.19}, "Ti": {"count": 7, "shortest_Å": 2.46, "mean_Å": 2.97}}, "charge_e": 1.1, "volume_Å³": 11.4, "moment_μB": 1.4, "cell's_moment_μB": 1.2, "moment's_size_in_each_method_μB": {"r²SCAN": 1.4, "PBEsol": 0.6, "RPBE": 1.1}, "atoms_near": "N 0.92 0.11 1.76; N -1.85 -0.65 0.34; N 0.86 2.01 -0.25; Ti -1.05 -0.28 2.20; Ti 1.57 0.81 -1.82; N 2.12 -1.04 -1.10; Al 0.83 -2.38 -0.87; Ti 2.50 -0.93 0.93; N -0.42 -1.89 -2.16; Ti 1.58 2.05 1.70; N 0.05 1.14 -2.93; Ti -1.89 -2.37 -0.90; Al -1.13 -0.34 -2.98; Ti -3.13 0.74 -0.28; N -2.19 2.47 -0.06; N -2.54 0.61 -2.18; Ti -1.52 2.49 -1.92; N -1.89 1.27 2.79"}, "moving_most_across_the_top": "the guest", "at_the_end": {"neighbours": {"Al": {"count": 2, "shortest_Å": 2.45, "mean_Å": 2.76}, "N": {"count": 4, "shortest_Å": 1.99, "mean_Å": 2.15}, "Ti": {"count": 6, "shortest_Å": 2.53, "mean_Å": 2.92}}, "charge_e": 0.71, "volume_Å³": 13.5, "moment_μB": 1.5, "cell's_moment_μB": 0.3, "moment's_size_in_each_method_μB": {"r²SCAN": 1.5, "PBEsol": 0.8, "RPBE": 1.1}}, "jump_Å": 2.69, "neighbours_left_behind": 10, "other_atoms_that_moved_over_1_Å": ["Ti 1.4", "Ti 1.2"], "band": [[0.0, 0.0], [0.1, 0.23], [0.2, 0.42], [0.3, 0.51], [0.3, 0.45], [0.7, 0.73], [1.1, 1.37], [1.6, 1.95], [2.1, 2.47], [2.4, 2.38], [2.7, 2.23]], "other_bands'_tops_eV": ["3.24 (unfinished)", "3.28 (unfinished)", "3.41 (unfinished)", "3.69 (unfinished)"], "proposed_paths_that_gave_no_band": 1, "moved_with_spin": true, "rise_in_the_cell's_pressure_from_start_to_top_GPa": 1.72}}], "run_times": ["a search for paths on the learned potential PET-MAD-S 1.6 (121 atoms): 3,247 s on 16 vCPUs (Intel Xeon).", "r²SCAN relaxations and elastic bands in our DFT code, for a guest in a void, 22 runs (121 atoms): 109 to 317 s each on one H100.", "searches for saddles and their ends with a learned potential, and not DFT, 11 runs (121 atoms): 44 to 181 s each on one shared H100.", "a search for paths on the learned potential PET-MAD-S 1.6, 3 runs (121 atoms): 1,138 to 2,589 s each on 4 vCPUs (AMD EPYC).", "searches for lower electronic states, and single points in r²SCAN, PBEsol and RPBE, in our DFT code, 7 runs (120 to 121 atoms): 42 to 136 s each on one H100.", "r²SCAN relaxation of an element's crystal in our DFT code (1 atoms): 10 s on 8 vCPUs (AMD EPYC).", "PBEsol relaxation of an element's crystal in our DFT code (1 atoms): 8 s on 8 vCPUs (AMD EPYC).", "RPBE relaxation of an element's crystal in our DFT code (1 atoms): 8 s on 8 vCPUs (AMD EPYC).", "searches for lower electronic states, and single points in r²SCAN, PBEsol and RPBE, in our DFT code, 2 runs (120 atoms): 34 to 71 s each on one H200."]}